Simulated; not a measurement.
{"title": "Selective deposition: the packing of a layer of aniline on methylated amorphous SiO₂ (a model of SiOCH), with 2.8 Si–CH₃ and 1.4 OH per nm²", "series": [{"series": "Selective deposition: a layer of aniline on each surface", "what_changes": "the surface"}, {"series": "Selective deposition: a layer of each inhibitor on methylated amorphous SiO₂ (a model of SiOCH), with 2.8 Si–CH₃ and 1.4 OH per nm²", "what_changes": "the inhibitor"}], "layer": "a layer of C₆H₆N and H from aniline, held by N–Si bonds, in which each molecule has opened one of the face's own bonds", "equation": "aniline → C₆H₆N* + H*", "notation": "A star marks what is bound to the surface. The bonds to the face that are named or listed are only those of each molecule's largest fragment.", "method": {"slab": "The slab was cut from a glass that the learned potential PET-MAD-S 1.6 quenched from the melt, and that r²SCAN+rVV10 relaxed to zero stress. Its lower part is held, and the cut bonds there are capped with H or OH. That potential chose which silanols to condense, and CH₃ then took the place of four of the six OH that were left. One OH lies in the open, and the other is sheltered, on a Si that also bears a CH₃. r²SCAN+rVV10 relaxed that, and found none of a learned potential's annealed forms lower. For this record DFT relaxed all but the 34 held atoms of the slab's 109 (Si₂₉C₄H₂₀O₅₆), in a periodic cell of 12.05 by 12.04 Å at 91° (1.45 nm²) that is 30 Å high.", "dft": "Plane-wave PAW DFT, with a cutoff of 540 eV (around which the plane waves fade out), the Γ point alone, Gaussian smearing of 0.01 eV and a dipole correction. Each gas is one molecule in a box, at the same cutoff. Structures were converged on r²SCAN+rVV10's own forces, nearly always to 0.04 eV/Å, and to 0.1 unless a doubt says otherwise, by our optimiser, in which a learned potential only chooses the next point. Each energy is then a single point with a search for lower electronic states, magnetic ones included. The values in HSE06-D3(BJ), optB88-vdW, rev-vdW-DF2 and ωB97M-V are such single points on r²SCAN+rVV10's structures, and not those methods' own minima or saddles.", "form": "Its form is the product of a first reaction on the clean face: scission of its N–H bond. Each molecule adds across a bond of the face's, which opens. The first takes the best of those, which may be a strained one.", "search": "Molecules were added one at a time, from 477 starts in all, which the potential PET-MAD (PET-MAD-S 1.6, learned from r²SCAN without spin), with D3(BJ) added, relaxed and ranked. In that search each took the lowest site that was left, and the earlier ones kept theirs, though DFT may have preferred other sites at each coverage. The best were also annealed from 450 K with a second learned potential. At each listed coverage DFT took a few steps from the best few of each search, and relaxed the lowest. A lower packing may exist.", "lower_forms": "In r²SCAN+rVV10, a start from the packing of an inhibitor with other tails found the cell with 2 molecules 0.10 eV lower, the cell with 3 molecules 0.11 eV lower, the cell with 4 molecules 0.20 eV lower and the cell with 5 molecules 0.15 eV lower. DFT relaxed each such form, in which molecules or protons have moved, and perhaps some of the face's own atoms and bonds. The energies below are the lowest forms', but the structures, their other properties and the run times are the first search's.", "warnings": "The optimiser's points go through the program's interface for dynamics, which can warn of a trajectory's energy whenever the search jumps to an unrelated structure. A real change of electronic state at a given structure shows against its single point, and is then listed as a doubt."}, "known_errors": ["This method's transition states missed our check against measurements: r²SCAN+rVV10 put 18 of 19, mostly of small molecules on silicon and metals, lower against the gas than experiments do, and was off by 0.38 eV on average (76% of their mean size, or 3.7 decades in a rate at 250 °C), and rev-vdW-DF2 by 0.30 eV (59%). A second check judged r²SCAN+rVV10's mean errors by pass marks that we fixed beforehand. Its measurements are mostly of small molecules, and its desorptions mostly of weakly bound ones, near 200 K. The 55 free-energy barriers to desorption from metals were 22% off, mostly too high, which passes, but is no better than guessing one value for all (rev-vdW-DF2 was 30% off, mostly too low, and misses). Without Au and Ag r²SCAN+rVV10's error is 32%, which would miss. The 31 on bare oxides and graphite were 18% off, which passes (rev-vdW-DF2 was 29% off, and misses). The 20 prefactors of desorption were 1.5 decades off, mostly too high, which only just passes, but is no better than guessing one value for all. The 16 free-energy barriers to a first reaction on metals were 26% off, mostly too low, which misses (rev-vdW-DF2 was 26% off, mostly too low, and misses). The 14 free-energy barriers to a layer's decomposition on metals were 51% off, mostly too high, which misses, and is no better than guessing one value for all (rev-vdW-DF2 was 50% off, and misses). The worst was four times too high, in a perfect layer that left its fragments no free site, and 3 more layers gave no value. The 10 chances that a precursor reacts at a collision were 4.2 decades off, too high in 8, which misses, and is no better than guessing one value for all (rev-vdW-DF2 was 4.0 decades off, too high in 8, and misses). About half of those references are our estimates from the dose that saturates a face, whereas the calculation is for its best site. The 12 chances that H₂ or CH₄ reacts at a collision with a metal were 1.6 decades off, too high in 12, which passes (rev-vdW-DF2 was 1.0 decades off, too high in 10, and passes). The 43 full layers' densities were 27% off, which misses. On metals the outcome was right for 42 of 43 molecules that react on heating, and 18 of 27 that leave whole, which misses. Another 5 of its slowest cases hadn't ended. No rate was checked for a precursor of Mo, Ru or Hf, on a native oxide, or for any precursor on a layer.", "Of 30 random early layers that were searched again, twice as hard and from another seed, 28 (nine on conductors) were compared in r²SCAN+rVV10, as the other two had since been given another form. The full layer's count changed in 10 (36%), by one molecule in seven and by two in three, so its density is rough. At the same coverage the mean energy of adding moved by 0.05 eV on average (4% of its mean size), either way. The first molecule's moved by over 0.1 eV in five, and by 0.69 eV (32%) at most.", "This is one patch of 1.5 nm² of one glass, whose sites differ from each other and from other patches'. It has strained small rings, and hollows about 5 Å deep. Its methyls are all on top, where a real low-k film also has them inside, and often pores.", "Every molecule takes one form, that of the first on the clean face, and counts only if it lies about as close to the face as that. Later reactions, such as further bonds to the face or cross-links, are left out, as are the barriers to adding each molecule. The cell holds a whole number of molecules, so the density comes in steps of 0.69 per nm². A real layer has disorder and gaps that so small a cell can't show.", "Energies are electronic ones, extrapolated to no smearing, with no zero-point, thermal or entropy terms and no spin–orbit coupling. They hold for this slab and coverage, and the slab's size wasn't varied for this case.", "These are calculated steps on ideal slabs, and no forecast of whether or where a film grows, even where the methods agree. A rule that we built on such steps called 22 of 50 published cases of selective deposition rightly (44%), where always saying “no selectivity” gets 25.", "The SiOCH slab may not be in its lowest form. "], "doubts": ["Some of these results are doubtful; see the notes after them."], "coverages": {"about": "An energy of adding is the equation's, for each molecule that was added since the row before, and is negative where that is favourable. Heights are those of each molecule's top atom above the clean face's four highest heavy atoms. The hidden share and the widest opening (a circle's diameter) are of the molecules' van der Waals spheres, seen from straight above. The spacing is the mean distance to the nearest molecule's foot. Charges are Bader's, for each molecule's largest fragment. All but the energies are r²SCAN+rVV10's.", "in_order": [{"molecules": 0, "per_nm2": 0.0, "protons_on_the_face": {"O–H": 2}, "dipole_e_Å": -0.13, "levels_from_the_vacuum_eV": {"highest_filled": -7.73, "lowest_empty": -1.43}}, {"molecules": 1, "per_nm2": 0.7, "energy_of_adding_eV": {"r²SCAN+rVV10": -0.95, "rev-vdW-DF2": -0.88, "optB88-vdW": -1.04, "HSE06-D3(BJ)": -1.04, "ωB97M-V": -0.97}, "bonds_to_the_face": {"N–Si": {"for_each_molecule": 1.0, "mean_Å": 1.72}}, "heights_Å": [3.7], "spacing_Å": 12.0, "hidden_share": 0.27, "widest_opening_Å": 9.6, "charge_e": -0.8, "protons_on_the_face": {"O–H": 3}, "dipole_e_Å": -0.02, "levels_from_the_vacuum_eV": {"highest_filled": -5.4, "lowest_empty": -1.27}}, {"molecules": 2, "per_nm2": 1.4, "bonds_to_the_face": {"N–Si": {"for_each_molecule": 1.0, "mean_Å": 1.71}}, "heights_Å": [2.9, 5.9], "spacing_Å": 4.9, "hidden_share": 0.4, "widest_opening_Å": 7.3, "charge_e": -0.8, "protons_on_the_face": {"O–H": 4}, "dipole_e_Å": -0.36, "levels_from_the_vacuum_eV": {"highest_filled": -5.29, "lowest_empty": -1.69}}, {"molecules": 3, "per_nm2": 2.1, "bonds_to_the_face": {"N–Si": {"for_each_molecule": 1.0, "mean_Å": 1.71}}, "heights_Å": [3.5, 4.2, 5.9], "spacing_Å": 5.3, "hidden_share": 0.58, "widest_opening_Å": 3.2, "charge_e": -0.8, "protons_on_the_face": {"O–H": 5}, "dipole_e_Å": -0.28, "levels_from_the_vacuum_eV": {"highest_filled": -5.28, "lowest_empty": -1.55}}, {"molecules": 4, "per_nm2": 2.8, "bonds_to_the_face": {"N–Si": {"for_each_molecule": 1.0, "mean_Å": 1.72}}, "heights_Å": [4.2, 5.8, 6.4], "spacing_Å": 4.6, "hidden_share": 0.68, "widest_opening_Å": 3.2, "charge_e": -0.8, "protons_on_the_face": {"O–H": 6}, "dipole_e_Å": -0.26, "levels_from_the_vacuum_eV": {"highest_filled": -5.26, "lowest_empty": -1.57}}, {"molecules": 5, "per_nm2": 3.4, "bonds_to_the_face": {"N–Si": {"for_each_molecule": 1.0, "mean_Å": 1.73}}, "hydrogen_bonds": {"the face's O–H to its N": {"for_each_molecule": 0.2, "mean_Å": 1.94}}, "heights_Å": [2.4, 4.5, 4.8, 5.6, 5.9], "spacing_Å": 4.0, "hidden_share": 0.89, "widest_opening_Å": 2.0, "charge_e": -0.79, "protons_on_the_face": {"O–H": 7}, "dipole_e_Å": -0.28, "levels_from_the_vacuum_eV": {"highest_filled": -5.09, "lowest_empty": -1.57}}, {"molecules": 6, "is": "the full layer", "bonds_to_the_face": {"N–Si": {"for_each_molecule": 1.0, "mean_Å": 1.73}}, "hydrogen_bonds": {"the face's O–H to its N": {"for_each_molecule": 0.2, "mean_Å": 1.81}}, "heights_Å": [3.0, 4.5, 5.5, 6.1, 6.2, 6.3], "spacing_Å": 4.0, "hidden_share": 0.88, "widest_opening_Å": 2.2, "charge_e": -0.79, "protons_on_the_face": {"O–H": 8}, "dipole_e_Å": 0.0, "levels_from_the_vacuum_eV": {"highest_filled": -5.0, "lowest_empty": -1.34}}]}, "full_layer": {"criterion": "By our own criterion the layer is full once further molecules would each gain over 0.8 eV less than the first, on average. That includes 0.3 eV, as its first molecule lies deeper than in the separate calculation on the clean face. The rest is the least limit that we use.", "molecules": 6, "beyond": "The search saw no open site left of the sort that this form needs.", "count_by_each_method_among_the_listed_coverages": {"r²SCAN+rVV10": 5, "rev-vdW-DF2": 5, "optB88-vdW": 5, "HSE06-D3(BJ)": 5, "ωB97M-V": 6}}, "values": [{"quantity": "the energy of adding the first molecule", "eV": {"r²SCAN+rVV10": -0.95, "rev-vdW-DF2": -0.88, "optB88-vdW": -1.04, "HSE06-D3(BJ)": -1.04, "ωB97M-V": -0.97}, "agreement": "The slab's 5 methods with dispersion agree on the sign, and span 0.16 eV, or 17% of r²SCAN+rVV10's value."}, {"quantity": "the mean energy of adding a molecule, up to the full layer", "eV": {"r²SCAN+rVV10": -0.45, "rev-vdW-DF2": -0.41, "optB88-vdW": -0.61, "HSE06-D3(BJ)": -0.52, "ωB97M-V": -0.52}, "agreement": "The slab's 5 methods with dispersion agree on the sign, and span 0.20 eV, or 44% of r²SCAN+rVV10's value."}], "structure": {"about": "The full layer as r²SCAN+rVV10 relaxed it, in Å, without the hydrogens on carbon. The vacuum lies along +z.", "cell_in_the_plane": [[12.05, 0.0], [-0.18, 12.04]], "molecules": ["N 10.02 8.39 17.71; C 10.28 9.54 18.48; C 10.08 10.82 17.94; C 10.39 11.95 18.68; C 10.92 11.84 19.96; C 11.08 10.57 20.51; C 10.75 9.43 19.79; H 9.40 8.61 16.93; H 10.84 6.85 12.12", "N 12.08 0.61 15.48; C 12.68 1.63 16.21; C 12.66 2.96 15.78; C 13.31 3.94 16.51; C 13.98 3.62 17.69; C 13.99 2.30 18.13; C 13.36 1.32 17.39; H 12.29 -0.30 15.88; H 7.78 3.07 16.29", "N 5.85 10.55 17.78; C 4.97 10.77 18.84; C 3.65 11.17 18.63; C 2.79 11.30 19.71; C 3.22 11.06 21.01; C 4.54 10.69 21.22; C 5.41 10.54 20.15; H 6.75 10.22 18.10; H 4.88 11.50 12.67", "N 9.29 3.78 16.98; C 9.43 4.01 18.38; C 8.45 4.72 19.07; C 8.59 4.97 20.43; C 9.71 4.50 21.12; C 10.68 3.78 20.43; C 10.55 3.54 19.07; H 9.90 3.02 16.69; H 7.66 5.08 12.97", "N 4.38 7.47 15.36; C 4.31 7.11 16.70; C 3.70 7.96 17.64; C 3.71 7.65 18.99; C 4.30 6.47 19.44; C 4.86 5.60 18.52; C 4.86 5.91 17.16; H 4.82 6.78 14.76; H 3.12 12.11 14.04", "N 5.30 2.23 17.72; C 5.93 2.02 18.94; C 7.22 1.47 19.02; C 7.82 1.29 20.26; C 7.16 1.65 21.43; C 5.89 2.19 21.36; C 5.28 2.37 20.13; H 4.36 2.59 17.82; H 6.98 3.21 14.08"], "atoms_of_the_face_that_they_are_bonded_to": "O 5.72 11.03 12.55; O 8.23 5.87 12.91; O 3.20 12.09 13.09; O 6.75 3.43 13.14; Si 3.82 8.93 14.65; O 11.32 6.03 12.26; Si 5.78 10.81 16.08; Si 10.63 0.59 14.56; Si 9.51 5.16 15.92; Si 5.71 1.92 16.09; O 7.15 2.63 15.65; Si 11.34 7.37 17.23"}, "notes_on_the_results": {"doubts": ["By r²SCAN+rVV10 this form wouldn't be taken up in 100 s at 100 Pa and then stay for a second, between 100 and 300 °C, so the layer may not form.", "Its first molecule's energy is -0.95 eV in r²SCAN+rVV10, where the separate calculation of its reactions on the clean face gave -0.54, at another site or in another pose or cell.", "The layer with a hole lies 0.5 eV above the best packing of as many molecules, and one of its face's atoms is 3.3 Å from its place on the clean face. So the hole may be more reactive than a site that was never filled."]}, "run_times": ["search for a layer's packing with the learned potential PET-MAD and D3(BJ), 7 runs (123 to 207 atoms): 3 to 1,201 s each on 32 vCPUs (AMD EPYC, Intel Xeon).", "r²SCAN+rVV10 relaxation, with the learned potential PET-MAD choosing the steps, 3 runs (109 to 179 atoms): 17 to 358 s each on 16 vCPUs (AMD EPYC).", "r²SCAN+rVV10 single point, with a search for lower electronic states, 9 runs (109 to 193 atoms): 53 to 157 s each on 16 vCPUs (AMD EPYC, Intel Xeon).", "anneals by molecular dynamics, and relaxations with a learned potential, and not DFT, 6 runs (123 to 193 atoms): 44 to 150 s each on one shared H100.", "r²SCAN+rVV10 start of a relaxation, with the learned potential PET-MAD choosing the steps, 30 runs (123 to 193 atoms): 35 to 248 s each on 16 vCPUs (AMD EPYC, Intel Xeon).", "r²SCAN+rVV10 relaxation of a molecule in the DFT code, with the learned potential PET-MAD choosing the steps (14 atoms): 20 s on 8 vCPUs (AMD EPYC).", "r²SCAN+rVV10 single point of a molecule in the DFT code, with a search for lower electronic states (14 atoms): 36 s on 8 vCPUs (AMD EPYC).", "search for a layer's weakest molecule with the learned potential PET-MAD and D3(BJ) (193 atoms): 231 s on 16 vCPUs (AMD EPYC).", "rev-vdW-DF2 single point, with a search for lower electronic states, 8 runs (109 to 193 atoms): 33 to 93 s each on 16 vCPUs (AMD EPYC).", "optB88-vdW single point, with a search for lower electronic states, 8 runs (109 to 193 atoms): 44 to 83 s each on 16 vCPUs (AMD EPYC).", "HSE06-D3(BJ) single point, with a search for lower electronic states, 7 runs (109 to 193 atoms): 12 to 22 s each on one H200.", "ωB97M-V single point, with a search for lower electronic states, 4 runs (109 to 179 atoms): 24 to 32 s each on one H200.", "ωB97M-V single point, with a search for lower electronic states, 4 runs (137 to 193 atoms): 29 to 37 s each on one H100.", "HSE06-D3(BJ) single point, with a search for lower electronic states (165 atoms): 18 s on one H100.", "rev-vdW-DF2 single point of a molecule in the DFT code, with a search for lower electronic states (14 atoms): 19 s on 8 vCPUs (AMD EPYC).", "optB88-vdW single point of a molecule in the DFT code, with a search for lower electronic states (14 atoms): 20 s on 8 vCPUs (AMD EPYC).", "HSE06-D3(BJ) single point of a molecule in the DFT code, with a search for lower electronic states (14 atoms): 27 s on 8 vCPUs (AMD EPYC).", "ωB97M-V single point of a molecule in the DFT code, with a search for lower electronic states (14 atoms): 63 s on 8 vCPUs (AMD EPYC)."]}